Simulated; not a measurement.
{"formula": "Ba2Nb2O7", "space_group": "Cmc2_1", "property": "barrier to an ion's migration", "of": {"ion": "Ba", "charge": 2, "mechanism": "interstitial", "path": "the easiest"}, "method": {"name": "a search for hops in the learned potential PET-MAD, which gave no path to be calculated in r²SCAN", "program": "UPET 0.3.1 and ASE 3.30", "known_error": "For insulators' own interstitials we have compared only four barriers with measurements, and plain r²SCAN was 0.2 to 0.4 eV too low for F in three fluorites, and 0.06 for Ag in AgBr."}, "notes": ["Within one search, any second potential only recalculates the energies, with no atom moved, and its figures aren't given here.", "The remaining notes are on the crystal's structure and ground state.", "In a wide-gap oxide of Ti, V, Nb, Ta, Mo or W, the gap in r²SCAN is typically 0 to 15% below the measured edge of absorption, by our tests."], "structure": {"cell": {"a": 4.018, "b": 27.277, "c": 6.019}, "sites": [["Ba", "4a", 0, 0.0514, 0], ["Ba", "4a", 0, 0.2008, 0.4276], ["Nb", "4a", 0, 0.3364, 0.451], ["Nb", "4a", 0, 0.4389, 0.9934], ["O", "4a", 0, 0.0531, 0.5242], ["O", "4a", 0, 0.1527, 0.9833], ["O", "4a", 0, 0.2873, 0.6632], ["O", "4a", 0, 0.2968, 0.2116], ["O", "4a", 0, 0.3906, 0.7828], ["O", "4a", 0, 0.403, 0.2788], ["O", "4a", 0, 0.4941, 0.7899]], "relaxed_in": "r²SCAN", "starting_structure": "a guess, made by putting other elements into another crystal's structure, and relaxing or resizing it with learned potentials"}, "values": {"barrier_eV": null}, "ground_state": {"method": "r²SCAN", "program": "dft", "energy_above_hull_meV_per_atom": 10, "magnetic_order": "none"}, "notes_on_the_results": {"notes": ["No barrier is given, since in the learned potential PET-MAD the atoms round the interstitial rearrange too far for it to be followed from site to site, which can be a sign that the crystal itself is unstable. That rests on structures that the potential relaxed and DFT didn't."]}, "run_times": {"this_property": ["The learned potential PET-MAD, relaxations and nudged elastic bands for an interstitial's hops, unfinished (89 atoms): 2.1 min on 16 vCPUs (Intel Xeon)."]}}